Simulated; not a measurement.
{"formula": "Mn2Al", "space_group": "Cmcm", "property": "magnetic moments under pressure", "method": {"name": "r²SCAN, from cells of slightly less and more volume with the shape and atoms relaxed, at 0 K", "program": "dft", "known_error": "In our tests of r²SCAN on three strongly magnetic metals, the net moment's fall with pressure was within 12% of the measured one in two of them, but three times too small in YFe₂, and in 29 crystals whose d ln m/d ln V was 1 or more, another meta-GGA found no magnetic order in half, and typically differed by a factor of two in the rest."}, "notes": ["r²SCAN can give V, Cr or Mn moments that are too large, or that the real metal lacks, and may then make it far too soft. In one test, on ten metals in which a third or more of the atoms were of those elements and had at least 1 μB, three bulk moduli were 24 to 43% below the measured ones, and the rest within 18%.", "The remaining notes are on the crystal's structure and ground state.", "r²SCAN can give a metal moments that are too large, or that the real one lacks, and can choose the wrong order.", "r²SCAN's large moments on Mn made several metals' volumes over 5% too large in our tests."], "caution": "The crystal's structure or ground state is in some doubt; see the notes after the results.", "values": {"log_moment_slope_with_log_volume": 1.04, "hydrostatic_bulk_modulus_GPa": 73.1}, "structure": {"cell": {"a": 3.835, "b": 11.358, "c": 3.905}, "sites": [["Mn", "4c", 0, 0.0844, 0.25], ["Mn", "4c", 0, 0.7507, 0.25], ["Al", "4c", 0, 0.4176, 0.25]], "relaxed_in": "r²SCAN", "starting_structure": "a calculated one from the Alexandria database"}, "ground_state": {"method": "r²SCAN", "program": "dft", "energy_above_hull_meV_per_atom": 29, "magnetic_order": "ferrimagnetic"}, "notes_on_the_results": {"notes": ["With 2% less and more volume (steps of 0.02 in ln V), and the shape and atoms relaxed, in the same magnetic order, the pressure changes by +1.55 and −1.38 GPa, which is a bulk modulus of 73.1 GPa. Each 1% of volume changes a by 0.37%, b by 0.33% and c by 0.30%.", "The integral of the spin density's size, which is 2.48 μB per atom, changes by −2.06% when squeezed and by +2.09% when stretched, so d ln m/d ln V is 1.04. The net moment changes by +0.044 and −0.063 μB per formula unit.", "The remaining notes are on the crystal's structure and ground state.", "The crystal's relaxation moved far from the starting structure."]}, "run_times": {"this_property": ["r²SCAN relaxation in a fixed cell, 8 runs (6 atoms, 972 k-points, spin-polarised): from 10 s (2 steps) to 20 s (4 steps) on 16 vCPUs (AMD EPYC), summing to 1.9 min."]}}